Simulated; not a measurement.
{"formula": "YAgSeS", "space_group": "R-3m", "property": "orbital make-up of the electronic states", "method": {"name": "r²SCAN, with Löwdin's projections of the states", "program": "our DFT code", "known_error": "In our tests on 61 crystals, our DFT code and VASP agreed within 0.05 eV on a centre and 1 point on a share nine times in ten, but another choice of orbitals often changes a share by 10 to 60% of itself, and typically moves a centre by 0.1 eV, or by 0.3 for an early metal's d and 0.7 for a metal's p."}, "notes": ["Our DFT code projects the states on free atoms' orbitals, made orthogonal by Löwdin's method, and our own script averages over energy, so counts and shares are approximate.", "A shell's centre is the mean energy of the middle 80% of its filled states, over all its element's atoms, and its marks are the means around their 10% and 90% points. Its count includes its share of the bonds, so a formally empty shell has one too.", "Energies are from the valence-band top, and states are counted down to −12 eV, or −17 for Y 4d, Se 4p and S 3p. A shell may have gaps between its marks, so its centre is a mean and needn't be a level. Weight in a distant band can pull a mark far out, and the centre too.", "The shares of the highest filled and the lowest empty state are means over any states that are degenerate with them. Those within 0.3 eV can differ, since a flatter band nearby can outweigh that state.", "The d shell of Y is wide enough to take in part of the neighbours' states, so its weight in the filled states can be too high.", "These states are calculated without spin–orbit coupling, which would split Se 4p.", "The remaining notes are on the crystal's structure and ground state.", "r²SCAN puts Cu's and Ag's filled d levels too high, so such a compound's gap is typically 0.6 to 1.1 eV too narrow, and can close."], "caution": "Some of these results are doubtful; see the notes after them.", "structure": {"cell": {"a": 4.402, "c": 33.38}, "sites": [["Ag", "6c", 0, 0, 0.1903], ["Y", "6c", 0, 0, 0.3881], ["Se", "6c", 0, 0, 0.1086], ["S", "6c", 0, 0, 0.3029]], "relaxed_in": "r²SCAN", "starting_structure": "a calculated one from the Alexandria database"}, "values": {"filled_shells": {"Ag 4d": {"electrons_per_atom": 9.9, "centre_eV": -3.34, "lower_mark_eV": -4.4, "upper_mark_eV": -1.7}, "Y 4d": {"electrons_per_atom": 1.7, "centre_eV": null, "lower_mark_eV": null, "upper_mark_eV": -0.9}, "Se 4p": {"electrons_per_atom": 4.9, "centre_eV": -2.42, "lower_mark_eV": -4.5, "upper_mark_eV": -0.5}, "S 3p": {"electrons_per_atom": 4.7, "centre_eV": -2.39, "lower_mark_eV": -3.8, "upper_mark_eV": -0.8}}, "shares_within_0.3_eV_of_the_valence_band_top_percent": {"Se 4p": 57, "S 3p": 19, "Ag 4d": 17, "Y 4d": 4, "the rest": 3}, "shares_within_0.3_eV_of_the_conduction_band_bottom_percent": {"Y 4d": 20, "Se 4p": 17, "S 3p": 2, "Ag 4d": 1, "the rest": 61}, "shares_of_the_highest_filled_state_percent": {"Se 4p": 53, "S 3p": 26, "Ag 4d": 14, "Y 4d": 4, "the rest": 2}, "shares_of_the_lowest_empty_state_percent": {"Se 4p": 18, "Y 4d": 6, "the rest": 75}}, "ground_state": {"method": "r²SCAN", "program": "our DFT code", "energy_above_hull_meV_per_atom": 58, "magnetic_order": "none"}, "notes_on_the_results": {"notes": ["Part of Y 4d lies far down, among the s bands, which pull its lower mark down to −11.6 eV, and can pull its centre too, which comes out at −3.53 eV, so neither is given as a value.", "The rest of the states lies in shells that aren't named, such as most elements' outer s, or in no orbital, as between the atoms. At the conduction-band bottom it is so large that the named shells are a poor description. Most metals' empty p shells aren't projected on, so their neighbours' counts and shares take in part of that weight."]}, "run_times": {"this_property": ["Our DFT code, r²SCAN single point with density of states (8 atoms, 7×7×7 k-mesh, 15×15×15 k-mesh for the density of states): 27 s on 16 vCPUs (Intel Xeon)."]}}